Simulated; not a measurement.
{"material": "amorphous HfAl₂O₅", "nominal_atomic_percent": {"Al": 25.0, "Hf": 12.5, "O": 62.5}, "how_its_cells_were_made": "The learned potential PET-MAD-S 1.6 cooled 6 melts of about 96 atoms (starting temperature 4200 to 4500 K) at 92 to 98 K/ps, with its pressure corrected to DFT's, to 45% of their starting temperature, and then to 300 K in a few ps. VASP, in r²SCAN+rVV10 without spin, then relaxed each glass's atoms and volume at 0 K. Springs kept the hot anions from pairing. So fast a quench leaves more disorder than a real glass has, and the composition may really crystallise or unmix.", "cell": "Number 6 of 6. One cell's values scatter about the glass's.", "atoms_in_the_cell": {"Al": 24, "Hf": 12, "O": 60}, "structure": {"method": "A learned potential's quench, last relaxed in r²SCAN+rVV10 by our DFT code.", "cubic_cell_side_angstrom": 10.199, "positions_angstrom": {"Al": [[9.85, 6.79, 4.03], [2.69, 4.66, 7.14], [2.55, 3.85, 0.01], [7.88, 4.2, 3.57], [8.59, 8.47, 8.95], [0.41, 3.14, 7.89], [7.95, 6.85, 2.2], [3.77, 7.45, 8.72], [5.44, 5.19, 5.53], [9.63, 1.87, 3.74], [5.14, 7.9, 3.45], [9.38, 9.47, 1.77], [6.6, 7.49, 7.55], [6.4, 9.92, 8.39], [9.03, 1.51, 9.63], [8.02, 3.25, 6.15], [4.45, 0.34, 3.74], [1.66, 0.97, 1.81], [3.05, 8.26, 1.26], [9.31, 5.78, 7.26], [5.98, 8.61, 0.72], [1.07, 9.54, 4.44], [4.02, 9.67, 6.45], [0.53, 4.11, 2.3]], "Hf": [[6.73, 0.93, 1.92], [5.6, 2.1, 5.95], [0.38, 6.44, 10.18], [4.69, 3.66, 2.38], [8.99, 0.08, 6.63], [1.24, 9.89, 9.11], [8.0, 4.03, 0.5], [2.65, 6.17, 3.98], [1.12, 7.69, 6.58], [2.22, 2.36, 4.74], [5.41, 4.45, 8.41], [3.94, 1.23, 9.88]], "O": [[8.76, 5.97, 0.86], [3.75, 4.64, 1.08], [5.33, 0.61, 7.28], [8.26, 6.85, 8.11], [4.22, 3.05, 9.16], [4.8, 8.3, 7.54], [6.12, 5.94, 6.93], [7.6, 9.44, 1.21], [5.24, 9.6, 2.36], [8.52, 0.84, 2.9], [4.37, 7.89, 0.14], [1.07, 4.62, 0.74], [6.63, 4.09, 2.27], [0.51, 1.12, 5.0], [1.86, 3.89, 8.58], [2.35, 2.19, 0.65], [9.23, 4.06, 7.1], [3.73, 5.71, 8.37], [0.95, 2.49, 2.92], [1.78, 7.17, 0.97], [0.03, 0.66, 0.48], [2.47, 6.09, 6.01], [9.04, 3.68, 2.23], [1.56, 3.41, 6.29], [4.82, 9.14, 4.82], [6.76, 8.25, 9.27], [9.79, 6.49, 5.78], [8.96, 3.23, 4.62], [8.14, 0.2, 8.74], [4.84, 6.23, 4.28], [4.93, 1.98, 1.44], [6.65, 3.99, 5.0], [5.72, 1.62, 3.87], [2.83, 0.53, 8.35], [3.21, 3.97, 3.83], [9.84, 9.02, 5.39], [7.69, 1.48, 5.97], [6.54, 4.99, 9.82], [2.18, 8.13, 8.47], [6.65, 3.19, 7.41], [4.34, 3.99, 6.38], [3.75, 1.26, 5.52], [9.43, 3.25, 9.44], [0.71, 9.9, 2.71], [9.21, 7.94, 2.76], [8.24, 5.91, 3.68], [6.28, 7.35, 2.11], [1.29, 7.67, 4.31], [7.35, 9.01, 6.94], [3.47, 7.71, 2.86], [2.55, 9.89, 0.69], [0.81, 5.42, 3.41], [2.87, 0.89, 3.23], [7.59, 2.01, 0.44], [0.06, 1.34, 7.99], [10.06, 8.92, 7.86], [2.3, 9.28, 5.93], [0.57, 6.17, 8.17], [9.76, 8.38, 0.09], [5.6, 0.09, 9.99]]}}, "density": {"method": "The volume that VASP's r²SCAN+rVV10 gave after the learned potential's quench.", "known_error": "It was 4% from the measured density (root mean square) in 45 oxide glasses and dense films.", "g_per_cm3": 5.87}, "thermal_conductivity": {"method": "Calculated by the harmonic theory of Allen and Feldman, in r²SCAN+rVV10 without spin, by our plane-wave PAW DFT code. That relaxed the cell's atoms again at its volume, to 0.003 eV/Å, and found its force constants by perturbation theory, at 500 eV and Γ. They were interpolated to 4×4×4 wavevectors, with the long-ranged forces of the Born charges. A mode's diffusivity sums its couplings to the others by the heat flux, and we gave that sum's delta function a Gaussian's standard deviation of 1.5 meV, which is four spacings of the lower half of the modes. The modes have Bose–Einstein statistics, and the structure is frozen at every temperature. Anharmonicity, the long free paths of sound waves, any electrons' heat and a film's interfaces are left out.", "known_error": "It usually reads low, and it failed its check on films. For about 55 bulk oxide glasses at room temperature, it gave a median 0.8 of the measured value, and 0.65 to 1.1 for eight in ten. About a quarter of those were measured as diffusivities, which we multiplied by our own heat capacities. For 19 oxide and nitride films the median was 0.8 too, but that range was 0.5 to 1.6, and it predicted the changes between one laboratory's films no better than assuming none. In–Zn and In–Ga–Zn oxides read 0.45 to 0.75, and no oxide of Hf or Zr could be checked. Other temperatures are nearly unchecked, and the cold values can be much lower still, as Si₃N₄'s was at 100 K.", "at_300_k_w_per_m_k": 1.02, "along_x_y_and_z_at_300_k_w_per_m_k": [1.06, 1.01, 0.989], "by_temperature_w_per_m_k": {"100 K": 0.388, "150 K": 0.606, "200 K": 0.784, "250 K": 0.919, "300 K": 1.02, "400 K": 1.15, "500 K": 1.22, "600 K": 1.27}}, "dielectric_response": {"method": "Perturbation theory in r²SCAN+rVV10 by our DFT code, on a shifted 2×2×2 mesh, with the ions' part from the harmonic modes at Γ. One soft mode can dominate that part in a cell.", "known_error": "These weren't themselves checked against measurements. In 356 oxide cells both constants were a median 2% above those of a method in VASP, whose static constant erred by about 25% against measured oxides. That one was 1.6 to 1.8 times too high for five of nine films with much La or Zr, and only 0.4 to 0.6 of the four highest measured constants, those of Nb₂O₅, SrTa₂O₆, LaLuO₃ and a bismuth borate.", "electronic_dielectric_constant": 3.44, "static_dielectric_constant": 13.2, "mean_born_charges_e": {"Al": 2.93, "Hf": 4.6, "O": -2.09}}, "run_times": ["r²SCAN+rVV10 relaxation, perturbation theory with a field and Allen–Feldman sums in our DFT code (96 atoms): 426 s on 16 vCPUs (AMD EPYC)."]}